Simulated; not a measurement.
{"formula": "Sn2BiSb", "space_group": "R-3m", "property": "relaxed structure and formation energy", "method": {"name": "r²SCAN+rVV10", "program": "dft"}, "notes": ["A learned potential took the relaxation's first steps, and DFT finished it. No distortion of lower symmetry was looked for, except any that an order of spins or orbitals brings, so the crystal may be unstable against one.", "The values with spin–orbit coupling rest on a further run, with no atom moved. All the others leave it out.", "The hull is built from a list of measured and predicted phases of these elements, in the same method. Most of those were relaxed by a learned potential and then loosely by DFT, which in a few left the potential's cell as it was.", "Without spin–orbit coupling, which lowers free atoms of Tl, Pb, Bi and Po, the cohesive energy is too high.", "The states at the Fermi level are averaged over about 0.1 eV.", "Our list of phases has no other structure of this formula, so none was compared."], "values": {"formation_energy_eV_per_atom": 0.033, "energy_above_hull_meV_per_atom": null, "cohesive_energy_eV_per_atom": 3.04, "band_gap_eV": 0.0, "states_at_fermi_level_per_eV_per_atom": 0.43, "unenhanced_sommerfeld_coefficient_mJ_per_K2_per_mol_of_atoms": 1.02, "density_g_per_cm3": 7.96, "volume_Å3_per_atom": 29.63, "magnetic_order": "none", "formation_energy_with_spin_orbit_eV_per_atom": 0.033, "band_gap_with_spin_orbit_eV": 0.0, "states_at_fermi_level_with_spin_orbit_per_eV_per_atom": 0.44, "dimensions_of_bonding": 3, "is_polar": false, "nearest_neighbours_Å": {"Sn–Sb": 3.06, "Sn–Bi": 3.13}, "neighbours": {"Sn": "3 Sb at 3.06 Å and 3 Bi at 3.13 Å", "Bi": "6 Sn at 3.13 Å [octahedron]", "Sb": "6 Sn at 3.06 Å [octahedron]"}, "lowest_mixture_of_other_formulas": null, "energy_above_that_mixture_meV_per_atom": null}, "structure": {"cell": {"a": 4.363, "c": 21.571}, "sites": [["Sn", "6c", 0, 0, 0.247], ["Bi", "3a", 0, 0, 0], ["Sb", "3b", 0, 0, 0.5]], "relaxed_in": "r²SCAN+rVV10", "before_relaxation": {"source": "a calculated one from the Alexandria database", "space_group": "R-3m", "cell": {"a": 4.416, "c": 21.932}, "sites": [["Sn", "6c", 0, 0, 0.2465], ["Bi", "3a", 0, 0, 0], ["Sb", "3b", 0, 0, 0.5]]}}, "notes_on_the_results": {"notes": ["The formation energy is relative to grey Sn, rhombohedral Bi and rhombohedral Sb.", "No lower state came from starting with parallel or opposed spins."], "on_the_method": {"known_error": "On compounds with a large volume per atom in our tests, it missed measured formation enthalpies by 0.06 eV per atom and volumes by 1.7% on average. Its competing phases and elements may have used any of our builds. Put on one zero, their energies agreed within 0.13 meV per atom in nine of ten, but about one magnetic run in fifty ended in another state."}}, "run_times": {"relaxation_and_ground_state": ["The learned potential PET-MAD, first guess at the structure, which DFT may not use (4 atoms): 10 s on 4 vCPUs (AMD EPYC).", "r²SCAN+rVV10 single point, 5 runs: from 5 s (4 atoms, 256 k-points, light settings) to 8 s (8 atoms, 128 k-points, spin-polarised, light settings) on 4 vCPUs (AMD EPYC), summing to 34 s.", "r²SCAN+rVV10 single point, 2 runs (8 atoms, 128 k-points, spin-polarised, light settings): 7 to 8 s each on 16 vCPUs (AMD EPYC).", "r²SCAN+rVV10 relaxation (4 atoms, 392 k-points, 4 steps): 11 s on 4 vCPUs (AMD EPYC).", "r²SCAN+rVV10 relaxation (4 atoms, 2,025 k-points, 5 steps): 14 s on 16 vCPUs (AMD EPYC).", "r²SCAN+rVV10 single point with band energies (4 atoms, 392 k-points, bands at 180 k-points): 14 s on 4 vCPUs (AMD EPYC).", "r²SCAN+rVV10 single point with density of states (4 atoms, 1,323 k-points): 6 s on 16 vCPUs (AMD EPYC).", "r²SCAN+rVV10+SOC single point with density of states (4 atoms, 1,323 k-points): 18 s on 16 vCPUs (AMD EPYC).", "Together these used 19 vCPU-minutes."]}}